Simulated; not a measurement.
{"formula": "CsKTlBi", "space_group": "F-43m", "property": "refractive index and optical absorption", "method": {"name": "r²SCAN+rVV10 by independent particles, moved to HSE06's gap, without excitons, local fields, phonons or spin–orbit coupling", "program": "dft", "known_error": "In our test on PbTe, whose gap spin–orbit coupling nearly closes, this method falsely made it a solar cell of 28% efficiency."}, "notes": ["If p, d or f levels of Tl and Bi form a band edge, spin–orbit coupling mixes them, which can brighten a weak or forbidden transition, though not one that parity forbids.", "Coordinates of k are in the reciprocal axes of the conventional cell.", "The remaining notes are on the crystal's structure and ground state.", "Without spin–orbit coupling, the gap in r²SCAN+rVV10 of a compound of Pb, Bi or Po can be far wider than the real one, as it is in PbTe and Bi₂Te₃.", "With spin–orbit coupling a gap in r²SCAN+rVV10 is usually too narrow, so it needn't be nearer the real one than the gap without."], "caution": "Some of these results are doubtful; see the notes after them.", "structure": {"cell": {"a": 8.475}, "sites": [["Cs", "4a", 0, 0, 0], ["K", "4c", 0.25, 0.25, 0.25], ["Tl", "4d", 0.75, 0.75, 0.75], ["Bi", "4b", 0.5, 0.5, 0.5]], "relaxed_in": "r²SCAN+rVV10", "starting_structure": "a calculated one from the Alexandria database"}, "values": {"refractive_index_at_long_wavelengths": 3.77, "electronic_permittivity": 14.2, "refractive_index_at_589_nm": 3.64, "abbe_number": null, "onset_of_direct_absorption_at_1_per_μm_eV": 1.12, "onset_above_band_gap_eV": 0.97, "onset_of_direct_absorption_at_10_per_μm_eV": 1.22, "direct_absorption_at_589_nm_per_μm": 54, "efficiency_of_an_ideal_solar_cell_0.5_μm_thick_by_direct_absorption_percent": 0.3}, "ground_state": {"method": "r²SCAN+rVV10", "program": "dft", "energy_above_hull_meV_per_atom": 48, "magnetic_order": "none"}, "notes_on_the_results": {"notes": ["Spin–orbit coupling takes much of HSE06's gap, so this spectrum, which lacks it, may be far from the real one.", "Every transition is moved up by 0.12 eV, which makes the least direct gap 1.12 eV, as in HSE06. The band gap in HSE06 is 0.15 eV, and without phonons nothing is absorbed between the two.", "The transition across r²SCAN+rVV10's least direct gap, at a point near k = (0.57, 0, 0), is weak: its Kane energy 2|p|²/m is 0.29 eV, as a mean over polarisations. The first transition at that point whose mean Kane energy is 1 eV or more lies 0.52 eV higher.", "Up to 8 eV, the mean ε₂, smoothed by 0.1 eV, has peaks of 19 at 1.8 eV, 12 at 4.0 eV, 4.1 at 5.2 eV and 2.5 at 7.1 eV.", "Light of 589 nm lies above the direct gap, so the index there is the real part of a complex one, which we haven't tested and which can change fast with the wavelength. The index doesn't rise from 656 nm to 486, where it is 3.93 and 2.69, so it has no Abbe number.", "Sunlight (AM1.5G) offers 69.0 mA/cm² above the band gap of 0.15 eV, of which a film 500 nm thick on a mirror, with no reflection at its front, absorbs 43.7 by direct transitions. With only the radiative loss of a perfect absorber with that gap, a film's efficiency would be 0.3%. With so indirect a gap a real film also absorbs with a phonon's help, as silicon does, and could be far more efficient.", "Spin–orbit coupling, which is left out, leaves little or no band gap, and may move the onsets too. A solar cell's efficiency could be far from this one.", "The onsets share the error of HSE06's gap. In our tests on 27 semiconductors to which it gave under 1 eV, HSE06 missed the measured gap by 0.2 eV on average.", "The remaining notes are on the crystal's structure and ground state.", "Spin–orbit coupling takes the ground state's density of states at the Fermi level from 0.00 to 0.17 per eV per atom."]}, "run_times": {"this_property": ["HSE06 single point with band energies (4 atoms, 5×5×5 k-mesh, bands at 4 k-points): 13 s on 16 vCPUs (Intel Xeon).", "r²SCAN+rVV10 single point with independent-particle optics (4 atoms, 6×6×6 k-mesh, 50 bands, k·p interpolation between the k-points): 26 s on 4 vCPUs (Intel Xeon).", "r²SCAN+rVV10 single point with independent-particle optics (4 atoms, 6×6×6 k-mesh, 1 k-point for the optics, 8 empty bands): 18 s on 4 vCPUs (Intel Xeon).", "Together these used 6.4 vCPU-minutes."]}}